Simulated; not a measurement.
{"formula": "PaRu2Au", "space_group": "P4/mmm", "property": "orbital make-up of the electronic states", "method": {"name": "r²SCAN, with Löwdin's projections of the states", "program": "our DFT code", "known_error": "In our tests on 61 crystals, our DFT code and VASP agreed within 0.05 eV on a centre and 1 point on a share nine times in ten, but another choice of orbitals often changes a share by 10 to 60% of itself, and typically moves a centre by 0.1 eV, or by 0.3 for an early metal's d and 0.7 for a metal's p."}, "notes": ["Our DFT code projects the states on free atoms' orbitals, made orthogonal by Löwdin's method, and our own script averages over energy, so counts and shares are approximate.", "A shell's centre is the mean energy of the middle 80% of its filled states, over all its element's atoms, and its marks are the means around their 10% and 90% points. Its count includes its share of the bonds, so a formally empty shell has one too.", "Energies are from the Fermi level, and states are counted down to −12 eV, or −17 for Pa 6d. A shell may have gaps between its marks, so its centre is a mean and needn't be a level. Weight in a distant band can pull a mark far out, and the centre too.", "In reality the 5f states of Pa are much changed by spin–orbit coupling and by correlation, which are left out, so their figures are only a rough guide.", "Densities of states are of both spins, and are converged to about 5%, except beside narrow peaks and in dips. Those at the Fermi level are averaged over about 0.1 eV, so beside a steep edge they take in its tail.", "The rest of the states lies in shells that aren't named, such as most elements' outer s, or in no orbital, as between the atoms. Most metals' empty p shells aren't projected on, so their neighbours' counts and shares take in part of that weight.", "The d shell of Pa is wide enough to take in part of the neighbours' states, so its weight in the filled states and at the Fermi level can be too high.", "These states are calculated without spin–orbit coupling, which would split Au 5d.", "The remaining notes are on the crystal's structure and ground state.", "Few compounds of Pa have been made, so a missing competing phase is likelier than usual.", "DFT can miss strong correlation in the 5f bands of protactinium, so the real states at the Fermi level may be quite different.", "The magnetic orders were compared without spin–orbit coupling, which is strong on Ru, and can change which is lowest."], "caution": "The crystal's structure or ground state is in some doubt; see the notes after the results.", "values": {"filled_shells": {"Pa 6d": {"electrons_per_atom": 3.2, "centre_eV": -3.27, "lower_mark_eV": -6.1, "upper_mark_eV": -1.0}, "Pa 5f": {"electrons_per_atom": 1.7, "centre_eV": -1.71, "lower_mark_eV": -4.3, "upper_mark_eV": -0.5}, "Ru 4d": {"electrons_per_atom": 7.2, "centre_eV": -2.12, "lower_mark_eV": -4.7, "upper_mark_eV": -0.7}, "Au 5d": {"electrons_per_atom": 9.4, "centre_eV": -5.39, "lower_mark_eV": -6.1, "upper_mark_eV": -3.0}}, "states_at_the_fermi_level_per_eV_per_atom": 0.73, "mean_states_per_eV_per_atom_in_ranges_from_the_fermi_level": {"−1.5 to 0 eV": 1.18, "−0.3 to 0 eV": 0.8, "0 to 0.3 eV": 0.69, "0 to 1.5 eV": 0.46}, "shares_at_the_fermi_level_percent": {"Ru 4d": 64, "Pa 5f": 10, "Au 5d": 8, "Pa 6d": 8, "the rest": 9}, "states_at_the_fermi_level_per_eV_per_atom_of_its_element": {"Pa 6d": 0.23, "Pa 5f": 0.3, "Ru 4d": 0.95, "Au 5d": 0.25}}, "structure": {"cell": {"a": 4.245, "c": 3.802}, "sites": [["Pa", "1a", 0, 0, 0], ["Ru", "2e", 0, 0.5, 0.5], ["Au", "1c", 0.5, 0.5, 0]], "relaxed_in": "r²SCAN", "starting_structure": "a calculated one from the Open Quantum Materials Database"}, "ground_state": {"method": "r²SCAN", "program": "our DFT code", "energy_above_hull_meV_per_atom": 0, "magnetic_order": "ferromagnetic"}, "notes_on_the_results": {"notes": ["Within 1.5 eV of the Fermi level the density of states, per eV and atom and averaged over about 0.1 eV, is highest (2.13) at −1.45 eV. Within 1.5 eV of the Fermi level it is lowest (0.13) at +1.05 eV.", "The remaining notes are on the crystal's structure and ground state.", "DFT often gives a metal weak moments that the real one lacks, so this one's may not be real."]}, "run_times": {"this_property": ["Our DFT code, r²SCAN single point with density of states (4 atoms, 9×9×9 k-mesh, 4,352-point k-mesh for the density of states, spin-polarised): 75 s on 4 vCPUs (Intel Xeon)."]}}